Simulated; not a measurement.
{"formula": "Mg2MnSc2S6", "space_group": "C2/m", "property": "relaxed structure and formation energy", "method": {"name": "r²SCAN", "program": "dft", "known_error": "On compounds other than oxides and halides in our tests, it missed measured formation enthalpies by 0.06 eV per atom and volumes by 1.6% on average. Its competing phases and elements may have used one too. Put on one zero, their energies agreed within 0.13 meV per atom in nine of ten, but about one magnetic run in fifty ended in another state."}, "notes": ["A learned potential took the relaxation's first steps, and DFT finished it. No distortion of lower symmetry was looked for, except any that an order of spins or orbitals brings, so the crystal may be unstable against one.", "The hull is built from a list of measured and predicted phases of these elements, in the same method. Most of those were relaxed by a learned potential and then loosely by DFT, which in a few left the potential's cell as it was.", "In our tests the cohesive energies of 22 transition metals missed by 0.4 eV per atom on average, and a compound carries its elements' errors in proportion.", "A label such as S1 counts that element's sites, in the structure's order.", "Our list of phases has no other structure of this formula, so none was compared.", "Its gap is called direct or indirect in the zone of the magnetic cell, which is twice as large as the crystal's primitive cell and folds its bands.", "r²SCAN can choose the wrong magnetic order, or give one to a crystal that really has none."], "caution": "Some of these results are doubtful; see the notes after them.", "structure": {"cell": {"a": 6.343, "b": 11.169, "c": 6.373, "beta": 108.97}, "sites": [["Mg", "4g", 0, 0.1665, 0], ["Mn", "2c", 0, 0, 0.5], ["Sc", "4h", 0, 0.3358, 0.5], ["S", "4i", 0.2423, 0, 0.2586], ["S", "8j", 0.2454, 0.1741, 0.7448]], "relaxed_in": "r²SCAN", "before_relaxation": {"source": "a calculated one from the Alexandria database", "space_group": "C2/m", "cell": {"a": 6.35, "b": 11.193, "c": 6.396, "beta": 108.93}, "sites": [["Mg", "4g", 0, 0.1667, 0], ["Mn", "2c", 0, 0, 0.5], ["Sc", "4h", 0, 0.3357, 0.5], ["S", "4i", 0.241, 0, 0.2599], ["S", "8j", 0.2451, 0.1734, 0.7445]]}}, "values": {"formation_energy_eV_per_atom": -1.791, "energy_above_hull_meV_per_atom": 30, "cohesive_energy_eV_per_atom": 4.74, "band_gap_eV": 1.34, "gap_is_direct": false, "least_direct_gap_eV": 1.42, "density_g_per_cm3": 3.0, "volume_Å3_per_atom": 19.41, "magnetic_order": "antiferromagnetic", "kind_of_order_is_decided_in_this_method": true, "net_moment_μB_per_formula_unit": 0.0, "dimensions_of_bonding": 3, "is_polar": false, "nearest_neighbours_Å": {"Mn–S": 2.5, "Sc–S": 2.56, "Mg–S": 2.59}, "neighbours": {"Mg": "6 S (4 at 2.59 and 2 at 2.63 Å) [MgS₆ octahedron, angles 88 to 94°]", "Mn": "6 S (2 at 2.50 and 4 at 2.66 Å) [MnS₆ octahedron, angles 86 to 94°]", "Sc": "6 S (2 at 2.56, 2 at 2.59 and 2 at 2.60 Å) [ScS₆ octahedron, angles 88 to 94°]", "S1": "1 Mn at 2.50 Å, 2 Sc at 2.60 Å and 2 Mg at 2.63 Å", "S2": "2 Sc at 2.56 and 2.59 Å, 2 Mg at 2.59 Å and 1 Mn at 2.66 Å"}, "shortest_distances_of_other_pairs_Å": {"Mn–Sc": 3.66, "Sc–Sc": 3.67, "Mg–Mg": 3.68, "Mg–Mn": 3.69, "Mg–Sc": 3.69}, "lowest_mixture_of_other_formulas": [{"formula": "MgSc2S4", "space_group": "Fd-3m", "share_of_atoms": 0.636, "formation_energy_eV_per_atom": -2.062, "structure_is_from": "the Materials Project"}, {"formula": "MgS", "space_group": "Fm-3m", "share_of_atoms": 0.182, "formation_energy_eV_per_atom": -1.677, "structure_is_from": "the Materials Project"}, {"formula": "MnS", "space_group": "F-43m", "share_of_atoms": 0.182, "formation_energy_eV_per_atom": -1.12, "structure_is_from": "the Materials Project"}], "energy_above_that_mixture_meV_per_atom": 30}, "notes_on_the_results": {"notes": ["Through its 6 S, Mg shares edges with 3 Mg, 2 Mn and 4 Sc, and corners with 2 Mn and 4 Sc. Through its 6 S, Mn shares edges with 4 Mg and 6 Sc, and corners with 4 Mg. Through its 6 S, Sc shares edges with 4 Mg, 3 Mn and 3 Sc, and corners with 4 Mg.", "The formation energy is relative to hcp Mg, antiferromagnetic δ-Mn (lower in r²SCAN than its usual form), hcp Sc (ferromagnetic in r²SCAN, unlike the real metal; the moments lower that metal by about 40 meV per Sc atom) and orthorhombic S₈.", "The MnS in the mixture lies 45 meV per atom below its usual form, which is in space group Fm-3m (COD 9008675).", "Without a U, the gap in r²SCAN of a compound with moments on an open d shell can be several times too narrow."]}, "run_times": {"relaxation_and_ground_state": ["The learned potential PET-OMat, first guess at the structure, which DFT may not use (11 atoms): 9 s on 4 vCPUs (AMD EPYC).", "r²SCAN single point, 10 runs (spin-polarised): from 10 s (11 atoms, 30 k-points, light settings) to 20 s (22 atoms, 20 k-points, light settings) on 4 vCPUs (AMD EPYC), summing to 2.2 min.", "r²SCAN single point, 4 runs (spin-polarised): from 6 s (22 atoms, 18 k-points, light settings) to 24 s (22 atoms, 96 k-points) on 16 vCPUs (AMD EPYC), summing to 46 s.", "r²SCAN relaxation (11 atoms, 45 k-points, spin-polarised, 6 steps): 10 s on 16 vCPUs (AMD EPYC).", "r²SCAN single point (22 atoms, 108 k-points, spin-polarised): 3.1 min on 16 vCPUs (AMD EPYC).", "r²SCAN single point with band energies, 2 runs (22 atoms, 108 k-points, spin-polarised): 28 s (bands at 45 k-points) and 45 s (bands at 108 k-points) on 16 vCPUs (AMD EPYC).", "Together these used 94 vCPU-minutes."]}}